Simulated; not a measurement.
{"formula": "TaPd2Cu", "space_group": "I4/mmm", "property": "Bader charges", "method": {"name": "r²SCAN, with Bader's analysis of the density", "program": "our DFT code", "known_error": "In our tests on over 100 crystals, our DFT code's and VASP's mean charges of an element differed by 0.01 e in the median, and by about 0.3 e at most, in perchlorates, where our DFT code's match a calculation with all the electrons."}, "notes": ["A Bader charge is not an oxidation state: in a salt it's usually smaller, and in an alloy it also counts how the atoms share the space.", "Our own script averages the atoms' charges, and gives any maximum of the density on a bond between two like atoms of a non-metal or metalloid to those atoms.", "Electrons between the atoms, as in an electride, count as an atom's unless the density has a maximum there.", "The values leave out spin–orbit coupling."], "structure": {"cell": {"a": 3.867, "c": 7.765}, "sites": [["Ta", "2a", 0, 0, 0], ["Pd", "4d", 0, 0.5, 0.25], ["Cu", "2b", 0, 0, 0.5]], "relaxed_in": "r²SCAN", "starting_structure": "a calculated one from the Alexandria database"}, "values": {"mean_charges_e": {"Ta": 1.47, "Pd": -0.66, "Cu": -0.15}, "mean_basin_volumes_Å3": {"Ta": 13.3, "Pd": 16.3, "Cu": 12.1}}, "ground_state": {"method": "r²SCAN", "program": "our DFT code", "energy_above_hull_meV_per_atom": 26, "magnetic_order": "none"}, "run_times": {"this_property": ["Our DFT code, r²SCAN single point with Bader charges (4 atoms, 3,456 k-points): 22 s on 4 vCPUs (AMD EPYC)."]}}